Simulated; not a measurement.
{"formula": "CsAgCu2Cl4", "space_group": "I222", "property": "electric field gradients and quadrupole couplings", "method": {"name": "r²SCAN+rVV10", "program": "dft", "known_error": "In our tests on 74 crystals, 83 quadrupole couplings of various elements lay typically 10% from the measured ones, and within 25% four times in five, though small ones can be far off."}, "notes": ["The gradients are for atoms at rest. Vzz is the tensor's principal value of largest size. A coupling is the size of eQVzz/h, for the isotope's tabulated quadrupole moment Q (Stone, IAEA, INDC(NDS)-0833, 2021).", "The remaining notes are on the crystal's structure and ground state.", "r²SCAN binds monovalent Cu in halides too weakly against divalent Cu and the metal, by 0.3 to 0.5 eV for each Cu atom in our tests against measurement. So it makes the real CuCl, CuBr and CuI unstable, and halides with less Cu too stable.", "r²SCAN+rVV10 puts Cu's and Ag's filled d levels too high, so such a compound's gap is typically 1 to 2 eV too narrow, and can close."], "caution": "Some of these results are doubtful; see the notes after them.", "values": {"sites": {"Cs": {"Vzz_1e21_V_per_m2": 5.27, "asymmetry": 0.06, "isotope": "133Cs", "quadrupole_coupling_size_MHz": 0.437, "highest_NQR_line_MHz": 0.094}, "Ag": {"Vzz_1e21_V_per_m2": -1.87, "asymmetry": 0.98}, "Cu": {"Vzz_1e21_V_per_m2": -8.09, "asymmetry": 0.11, "Vzz_axis": "towards a neighbouring Cl", "isotope": "63Cu", "quadrupole_coupling_size_MHz": 43.1, "highest_NQR_line_MHz": 21.6}, "Cl": {"Vzz_1e21_V_per_m2": -7.94, "asymmetry": 0.96, "isotope": "35Cl", "quadrupole_coupling_size_MHz": 15.7, "highest_NQR_line_MHz": 8.97}}}, "structure": {"cell": {"a": 6.465, "b": 8.04, "c": 8.448}, "sites": [["Cs", "2a", 0, 0, 0], ["Ag", "2c", 0, 0, 0.5], ["Cu", "4j", 0, 0.5, 0.154], ["Cl", "8k", 0.2484, 0.3287, 0.823]], "relaxed_in": "r²SCAN+rVV10", "starting_structure": "a calculated one from the Alexandria database"}, "ground_state": {"method": "r²SCAN+rVV10", "program": "dft", "energy_above_hull_meV_per_atom": 60, "magnetic_order": "none"}, "notes_on_the_results": {"notes": ["Among the atoms of Cu, Vzz lies along 2 different directions.", "By Löwdin's projections, Cu's d orbitals hold 9.79 electrons, and dxy + dx²−y² − (dxz + dyz)/2 − dz² is +0.17, with z along the axis of Vzz. These counts move charge from anions to cations, so they compare only between sites with like neighbours, and to about 0.03 electron. A positive imbalance makes Vzz more positive, but uneven p orbitals, which aren't counted, often outweigh it.", "Where the asymmetry is near 1, Vzz's sign and axis say little."]}, "run_times": {"this_property": ["r²SCAN+rVV10 single point with electric field gradients (8 atoms, 192 k-points): 37 s on 4 vCPUs (Intel Xeon).", "r²SCAN+rVV10 single point (8 atoms, 192 k-points): 45 s on 4 vCPUs (Intel Xeon).", "Together these used 5.5 vCPU-minutes."]}}